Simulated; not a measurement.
{"formula": "CdZn2S3", "space_group": "Cc", "property": "Seebeck coefficient against doping and temperature", "of": {"carriers": "holes"}, "method": {"name": "Boltzmann equation at a constant relaxation time, on r²SCAN's bands with spin–orbit coupling", "program": "The DFT code and BoltzTraP2 26.3.1", "known_error": "In our only tests with gaps over 1 eV in r²SCAN, on three oxides and TiCoSb, whose gaps reach 2.2 eV, it fell short of all 14 measured coefficients, typically by a third."}, "notes": ["BoltzTraP2 interpolated the bands from 353 k-points that symmetry leaves distinct, and misses further points near the edges by about 1 meV.", "Each mass is that of one parabolic band with as many holes and the same conductivity or Seebeck coefficient.", "The values without an axis are for grains of all orientations side by side. In so low a symmetry the axes are the conductivity's principal ones, which are found anew at each doping and temperature.", "While one sign of carrier conducts, the coefficient depends on how the relaxation time changes with energy, and not on its length. The second set of values has scattering in proportion to the density of states, which in doped crystals missed measurements by more, nearly always falling short, and sometimes had the wrong sign.", "Doping only moves the Fermi level in the static crystal's bands, which is crude at 10²¹ per cm³. Phonon drag and polarons are left out, and whether the crystal can be so doped or so heated isn't calculated.", "The remaining notes are on the crystal's structure and ground state.", "The gap in r²SCAN is typically 20 to 30% too narrow, by our tests."], "caution": "Some of these results are doubtful; see the notes after them.", "structure": {"cell": {"a": 6.787, "b": 11.804, "c": 6.76, "beta": 109.08}, "sites": [["Cd", "4a", 0, 0.0869, 0], ["Zn", "4a", 0.0004, 0.417, 0.0028], ["Zn", "4a", 0.0017, 0.2547, 0.5038], ["S", "4a", 0.1053, 0.4185, 0.3696], ["S", "4a", 0.1357, 0.2625, 0.8717], ["S", "4a", 0.1386, 0.0947, 0.3946]], "relaxed_in": "r²SCAN", "starting_structure": "a calculated one from the Alexandria database"}, "values": {"net_doping_per_cm3": [1e+18, 1e+19, 1e+20, 1e+21], "seebeck_coefficient_microvolt_per_K": {"300 K": [590, 393, 210, 70], "600 K": [691, 493, 298, 123], "900 K": [742, 544, 347, 160]}, "seebeck_coefficient_with_scattering_by_density_of_states_microvolt_per_K": {"300 K": [499, 306, 146, 45], "600 K": [623, 426, 238, 85], "900 K": [684, 486, 291, 116]}, "seebeck_coefficient_by_axis_microvolt_per_K": {"best conducting": {"300 K": [580, 384, 203, 69], "600 K": [686, 488, 293, 121], "900 K": [737, 539, 342, 156]}, "second": {"300 K": [590, 394, 210, 69], "600 K": [691, 494, 299, 124], "900 K": [744, 546, 349, 163]}, "third": {"300 K": [603, 406, 219, 71], "600 K": [698, 499, 304, 124], "900 K": [745, 546, 349, 159]}}, "conductivity_over_relaxation_time_1e18_per_ohm_m_s": {"300 K": [0.03, 0.3, 3.0, 31], "600 K": [0.03, 0.3, 3.0, 30], "900 K": [0.03, 0.3, 3.0, 29]}, "conductivity_over_relaxation_time_by_axis_1e18_per_ohm_m_s": {"best conducting": {"300 K": [0.035, 0.34, 3.4, 32], "600 K": [0.033, 0.33, 3.3, 32], "900 K": [0.032, 0.31, 3.1, 30]}, "second": {"300 K": [0.03, 0.3, 3.0, 31], "600 K": [0.03, 0.3, 3.0, 30], "900 K": [0.03, 0.3, 3.0, 29]}, "third": {"300 K": [0.025, 0.25, 2.6, 29], "600 K": [0.027, 0.27, 2.7, 28], "900 K": [0.027, 0.27, 2.7, 27]}}, "fermi_level_below_the_valence_band_top_eV": {"300 K": [-0.1, -0.04, 0.03, 0.17], "600 K": [-0.27, -0.15, -0.02, 0.16], "900 K": [-0.46, -0.28, -0.1, 0.13]}, "conductivity_mass_in_electron_masses": {"300 K": [0.95, 0.95, 0.94, 0.92], "600 K": [0.94, 0.94, 0.93, 0.94], "900 K": [0.95, 0.95, 0.96, 0.98]}, "seebeck_mass_in_electron_masses": {"300 K": [2.1, 2.1, 2.3, 2.4], "600 K": [2.3, 2.3, 2.3, 2.3], "900 K": [2.3, 2.3, 2.3, 2.2]}, "highest_power_factor_over_relaxation_time_1e10_W_per_m_K2_s": {"300 K": 17, "600 K": 46, "900 K": 73}, "doping_at_that_power_factor_per_cm3": {"300 K": 4e+20, "600 K": 8e+20, "900 K": 1e+21}, "seebeck_coefficient_at_that_power_factor_microvolt_per_K": {"300 K": 118, "600 K": 138, "900 K": 160}, "gap_of_these_bands_eV": 2.17}, "ground_state": {"method": "r²SCAN", "program": "dft", "energy_above_hull_meV_per_atom": 10, "magnetic_order": "none"}, "notes_on_the_results": {"notes": ["The bands have a gap of 2.17 eV, against a gap of 2.18 eV without spin–orbit coupling.", "Within 0.3 eV of their top, the valence bands have maxima at Γ (one valley, shared by 2 bands) and at Γ (one valley, 0.06 eV lower).", "The highest power factor is sought among the dopings of 10¹⁷ to 10²¹ per cm³ that give the coefficient the carriers' own sign, and leave the Fermi level within 0.5 eV of the gap. At 900 K it is still rising at one of those limits."]}, "run_times": {"this_property": ["r²SCAN+SOC single point with band energies, 3 runs (12 atoms, 36 k-points): from 34 s (bands at 55 k-points) to 62 s (bands at 149 k-points) on 16 vCPUs (AMD EPYC), summing to 2.6 min.", "BoltzTraP2, band interpolation and Boltzmann transport (12 atoms, 14 bands, 353 irreducible k-points): 6 s on 4 vCPUs (Intel Xeon).", "BoltzTraP2, band interpolation and search for valleys (12 atoms, 14 bands, 353 irreducible k-points): 4 s on 4 vCPUs (Intel Xeon).", "Together these used 42 vCPU-minutes."]}}